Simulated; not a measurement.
{"formula": "YVFe2", "space_group": "P4/mmm", "property": "optical response and colour of a metal", "method": {"name": "r²SCAN", "program": "dft", "known_error": "In our tests on 21 metals, its reflectance near 633 nm missed the measured one by 4 percentage points in the median, but by 19 to 28 in copper, TiN and AuAl₂, and in an earlier test by 38 in VN."}, "notes": ["The spectrum is that of independent particles, without local fields or spin–orbit coupling. The free electrons' damping isn't calculated, but taken as 0.1 eV. The transitions between bands are smeared by 0.1 eV, and their lifetimes, which would smooth peaks and dips, are left out.", "A reflectance is a flat surface's at normal incidence, and the colour is that of its mirror reflection in daylight. They and ε are means over polarisations. The film is free-standing and has that mean ε, and the sunlight is AM1.5G. The sphere is far smaller than the wavelength, and a value for a range is a mean over photon energy.", "These are the figures of the magnetic order that is given, and can change much with that order. The plasma energy and colour can be far off if the moments are false.", "The lowest plasmon is taken as the first energy at which ε₁ rises through zero with an ε₂ under 2, or under 5 if that zero is sharp. The strongest peak of energy loss can lie far higher. Over 8 eV ε₁ often grazes zero, so the plasmon can be many eV wide, and another zero could have counted. Its energy hasn't been tested against measurement.", "The remaining notes are on the crystal's structure and ground state.", "r²SCAN puts the magnetic metals Cr, Fe and Co too low in energy beside many of their compounds, so one that has been made can seem unstable, most of all where that element is among its competing phases.", "r²SCAN can give a metal moments that are too large, or that the real one lacks, and can choose the wrong order."], "structure": {"cell": {"a": 3.103, "c": 6.812}, "sites": [["Y", "1a", 0, 0, 0], ["V", "1b", 0, 0, 0.5], ["Fe", "2h", 0.5, 0.5, 0.3106]], "relaxed_in": "r²SCAN", "starting_structure": "a guess, made by putting other elements into a known structure and scaling its cell"}, "values": {"unscreened_plasma_energy_of_free_electrons_eV": 3.92, "least_unscreened_plasma_energy_over_polarisations_eV": 3.03, "polarisation_of_plasmon_and_onset": "across c", "lowest_plasmon_eV": 14.15, "interband_onset_eV": null, "reflectance_percent": {"450 nm": 56, "550 nm": 57, "633 nm": 59, "650 nm": 59}, "permittivity_at_633_nm": {"ε1": -3.6, "ε2": 24}, "interband_ε2": {"0.5 eV": 73, "0.75 eV": 41, "1 eV": 31, "1.25 eV": 31, "1.5 eV": 29, "2 eV": 23, "3 eV": 13, "5 eV": 7.7}, "plasmonic_quality_−ε1/ε2_at_633_nm": 0.15, "colour_CIELAB": {"L*": 80, "a*": 2, "b*": 2, "C*": 3}, "sunlight_absorbed_by_an_opaque_piece_percent": 40, "daylight_through_a_10_nm_film_percent": 22, "width_of_hyperbolic_range_eV": 0.0, "absorption_of_a_small_sphere_in_water_um2_per_um3": {"400 to 700 nm": 16, "700 to 1350 nm": 4.7}, "mean_interband_ε2_from_800_to_2500_nm": 38}, "ground_state": {"method": "r²SCAN", "program": "dft", "energy_above_hull_meV_per_atom": 265, "magnetic_order": "ferrimagnetic"}, "notes_on_the_results": {"notes": ["The free electrons' plasma energy is 3.92 eV (4.3 across c and 3.0 along c). The plasmon is given for light polarised across c, where the crystal conducts best. That polarisation's ε₁ first rises through zero at 1.43 eV, but with an ε₂ of 28 that is too damped to count as a plasmon. The lowest zero that is sharp, or has little loss, is the plasmon at 14.15 eV.", "For light polarised across c, the ε₂ of the transitions between bands is already over 1 at 0.3 eV, the lowest energy that is looked at, so no onset is given. A clear window, in which it stays under 1 just above the plasmon, is looked for only where the plasmon lies under 5 eV.", "At 633 nm, depending on the polarisation, it reflects 61% across c and 56% along c, a contrast of 5 points.", "The absorption of a small sphere of it in water has no strong, clear peak between 0.5 and 5 eV, but rises to 70 μm² per μm³ by 5 eV. The sphere's plasmon needs ε₁ near −3.5 and a small ε₂.", "From 0.89 eV to 1.37 eV, ε₁ is negative for one polarisation and positive for another, and that is the widest of several such stretches. But to count as hyperbolic it has to be larger in size than ε₂ in both, and no such range is 0.05 eV wide. Within that stretch it comes nearest at 1.06 eV, where ε is −6.9 + 32i across c and 7.3 + 34i along c."]}, "run_times": {"this_property": ["r²SCAN single point with independent-particle optics (4 atoms, 3,150 k-points, 1,575-point k-mesh for the optics, 73 bands, k·p interpolation between the k-points, spin-polarised): 89 s on 4 vCPUs (Intel Xeon)."]}}